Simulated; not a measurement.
{"formula": "Ni3Zn2", "space_group": "Fdd2", "property": "electric field gradients and quadrupole couplings", "method": {"name": "r²SCAN", "program": "our DFT code", "known_error": "In our tests on 74 crystals, none a known magnet or with a U, 83 quadrupole couplings lay typically 10% from the measured ones, but small ones can be far off, and in four salts with nearly degenerate d orbitals Fe's Mössbauer splittings were mostly 1.6 to 3 times too large."}, "notes": ["The gradients are for atoms at rest. Vzz is the tensor's principal value of largest size. A coupling is the size of eQVzz/h, for the isotope's tabulated quadrupole moment Q (Stone, IAEA, INDC(NDS)-0833, 2021). A site's number counts its element's sites in the structure's order.", "The gradients are those of the magnetic state, whose order, uneven filling of the orbitals or slight distortion can give a site a gradient or an asymmetry that the structure's symmetry forbids. Where it makes a site's atoms differ, the largest is given. An NQR line leaves out the hyperfine field of that order, which would split it."], "caution": "Some of these results are doubtful; see the notes after them.", "structure": {"cell": {"a": 8.497, "b": 12.097, "c": 4.464}, "sites": [["Ni", "8a", 0, 0, 0], ["Ni", "16b", 0.0362, 0.0985, 0.4729], ["Zn", "16b", 0.025, 0.1998, 0.9492]], "relaxed_in": "r²SCAN", "starting_structure": "a calculated one from the Alexandria database"}, "values": {"sites": {"Ni1": {"Vzz_1e21_V_per_m2": 1.77, "asymmetry": 0.91, "isotope": "61Ni", "quadrupole_coupling_size_MHz": 6.92, "highest_NQR_line_MHz": 3.9}, "Ni2": {"Vzz_1e21_V_per_m2": -2.11, "asymmetry": 0.5, "isotope": "61Ni", "quadrupole_coupling_size_MHz": 8.26, "highest_NQR_line_MHz": 4.3}, "Zn": {"Vzz_1e21_V_per_m2": -1.38, "asymmetry": 0.79, "Vzz_axis": "towards a neighbouring Ni", "isotope": "67Zn", "quadrupole_coupling_size_MHz": 4.08, "highest_NQR_line_MHz": 1.12}}}, "ground_state": {"method": "r²SCAN", "program": "our DFT code", "energy_above_hull_meV_per_atom": 108, "magnetic_order": "antiferromagnetic", "kind_of_order_is_decided_in_this_method": false}, "notes_on_the_results": {"notes": ["The gradient at Ni1 and Ni2 is less sure than the known error says. In our repeats of gradients over 0.3 × 10²¹ V/m² that passed our other checks, our DFT code's and VASP's sizes differed by over a quarter at 17 of 48 sites of Ni and 12 of 44 of Ir, against 4% of all others.", "At Ni1 and Ni2, a coarser mesh of k-points may change the gradient by up to a quarter, or by 0.04 × 10²¹ V/m² where it is small.", "Where the asymmetry is near 1, Vzz's sign and axis say little.", "The remaining notes are on the crystal's structure and ground state.", "The magnetic order is undecided, since the lowest states are too close to rank with confidence. Only some starts reach its moments, and DFT often gives such a metal moments that the real one lacks, so this one's may not be real."]}, "run_times": {"this_property": ["Our DFT code, r²SCAN single point with electric field gradients, 2 runs (10 atoms, spin-polarised): 5.3 min (3,888 k-points) and 6.4 min (1,620 k-points) on 16 vCPUs."]}}